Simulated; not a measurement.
{"formula": "Ni7Ge4", "space_group": "P-6m2", "property": "Bader charges", "method": {"name": "r²SCAN, with Bader's analysis of the density", "program": "our DFT code", "known_error": "In our tests on over 100 crystals, our DFT code's and VASP's mean charges of an element differed by 0.01 e in the median, and by about 0.3 e at most, in perchlorates, where our DFT code's match a calculation with all the electrons."}, "notes": ["Sites are numbered by element in the order of the structure's list, and are given only where an element's atoms differ by 0.05 e or more.", "A Bader charge is not an oxidation state: in a salt it's usually smaller, and in an alloy it also counts how the atoms share the space.", "Our own script averages the atoms' charges, and gives any maximum of the density on a bond between two like atoms of a non-metal or metalloid to those atoms.", "Electrons between the atoms, as in an electride, count as an atom's unless the density has a maximum there."], "caution": "The crystal's structure or ground state is in some doubt; see the notes after the results.", "structure": {"cell": {"a": 3.936, "c": 9.93}, "sites": [["Ni", "1a", 0, 0, 0], ["Ni", "2h", "1/3", "2/3", 0.127], ["Ni", "2h", "1/3", "2/3", 0.3791], ["Ni", "2i", "2/3", "1/3", 0.2554], ["Ge", "1e", "2/3", "1/3", 0], ["Ge", "1f", "2/3", "1/3", 0.5], ["Ge", "2g", 0, 0, 0.2559]], "relaxed_in": "r²SCAN", "starting_structure": "a calculated one from the Alexandria database"}, "values": {"mean_charges_e": {"Ni": -0.1, "Ge": 0.18}, "charges_of_unlike_sites_e": {"Ni1": -0.23, "Ni2": 0.03, "Ni3": -0.05, "Ni4": -0.22}, "mean_basin_volumes_Å3": {"Ni": 11.1, "Ge": 13.9}}, "ground_state": {"method": "r²SCAN", "program": "our DFT code", "energy_above_hull_meV_per_atom": 46, "magnetic_order": "none"}, "notes_on_the_results": {"notes": ["The remaining notes are on the crystal's structure and ground state.", "Another structure of this formula, one from the Materials Project in space group Imm2, lies 20 meV per atom below the crystal."]}, "run_times": {"this_property": ["Our DFT code, r²SCAN single point with Bader charges (11 atoms, 845 k-points): 52 s on 4 vCPUs (AMD EPYC)."]}}